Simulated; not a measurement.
{"formula": "BAs", "space_group": "F-43m", "property": "the band gap in LAK, TASK, mTASK or HLE17, semilocal stand-ins for a hybrid", "method": {"name": "a meta-GGA made for gaps, starting from the crystal as relaxed in r²SCAN", "program": "VASP 6.6.1", "settings": {"functional": "mTASK"}, "run_in": "mTASK", "in_general": "Each meta-GGA is self-consistent on the ground state's structure and magnetic order, without spin–orbit coupling. In our tests against measured gaps, mean errors for s–p semiconductors and wide-gap insulators were: TASK +0.1 and −0.5 eV, mTASK +0.4 and +0.5, LAK −0.2 and −2.4, HLE17 −0.3 and −1.7, and r²SCAN −0.6 and −2.5. All were low for oxides with empty d shells, and TASK averaged −0.7 in oxides and fluorides. VASP gives the levels, and our own scripts find the band edges. Any check in GPAW calls Libxc through a wrapper of our own for LAK and HLE17, and makes some of its PAW files afresh."}, "values": {"band_gap_in_mTASK_in_eV": 1.71, "excess_of_the_least_direct_gap_over_the_band_gap_in_mTASK_in_eV": 2.01}, "structure": {"cell": {"a": 4.784}, "sites": [["B", "4a", 0, 0, 0], ["As", "4c", 0.25, 0.25, 0.25]], "relaxed_in": "r²SCAN", "starting_structure": "a measured one from the Crystallography Open Database"}, "notes_on_the_results": {"notes": ["Band gap in mTASK, by VASP, on the structure that r²SCAN gave: 1.71 eV, indirect, from Γ to a point near k = (0.78, 0, 0). The least direct gap is 3.72 eV, at Γ. Here k is in the reciprocal axes of the conventional cell.", "Band gap in r²SCAN itself, by our DFT code in the ground state: 1.38 eV, indirect, from Γ to a point near k = (0.78, 0, 0)."]}, "run_times": {"this_calculation": ["VASP, mTASK ground state and band-edge search (2 atoms, 7×7×7 k-mesh): 19 s on 16 vCPUs (AMD EPYC)."]}}